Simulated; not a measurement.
{"formula": "MgAuSn", "space_group": "F-43m", "property": "orbital make-up of the electronic states", "method": {"name": "r²SCAN, with Löwdin's projections of the states", "program": "our DFT code", "known_error": "In our tests on 61 crystals, our DFT code and VASP agreed within 0.05 eV on a centre and 1 point on a share nine times in ten, but another choice of orbitals often changes a share by 10 to 60% of itself, and typically moves a centre by 0.1 eV, or by 0.3 for an early metal's d and 0.7 for a metal's p."}, "notes": ["Our DFT code projects the states on free atoms' orbitals, made orthogonal by Löwdin's method, and our own script averages over energy, so counts and shares are approximate.", "A shell's centre is the mean energy of the middle 80% of its filled states, over all its element's atoms, and its marks are the means around their 10% and 90% points. Its count includes its share of the bonds, so a formally empty shell has one too.", "Energies are from the Fermi level, and states are counted down to −12 eV, or −17 for Sn 5s and Sn 5p. A shell may have gaps between its marks, so its centre is a mean and needn't be a level. Weight in a distant band can pull a mark far out, and the centre too.", "Densities of states are of both spins, and are converged to about 5%, except beside narrow peaks and in dips. Those at the Fermi level are averaged over about 0.1 eV, so beside a steep edge they take in its tail.", "The rest of the states lies in shells that aren't named, such as most elements' outer s, or in no orbital, as between the atoms. Most metals' empty p shells aren't projected on, so their neighbours' counts and shares take in part of that weight.", "These states are calculated without spin–orbit coupling, which would split Au 5d and Sn 5p."], "values": {"filled_shells": {"Au 5d": {"electrons_per_atom": 9.7, "centre_eV": -5.34, "lower_mark_eV": -6.1, "upper_mark_eV": -4.4}, "Sn 5s": {"electrons_per_atom": 1.7, "centre_eV": -7.39, "lower_mark_eV": -9.4, "upper_mark_eV": -2.4}, "Sn 5p": {"electrons_per_atom": 3.4, "centre_eV": -2.86, "lower_mark_eV": -6.1, "upper_mark_eV": -0.5}}, "states_at_the_fermi_level_per_eV_per_atom": 0.33, "mean_states_per_eV_per_atom_in_ranges_from_the_fermi_level": {"−1.5 to 0 eV": 0.4, "−0.3 to 0 eV": 0.35, "0 to 0.3 eV": 0.33, "0 to 1.5 eV": 0.2}, "shares_at_the_fermi_level_percent": {"Sn 5p": 66, "Au 5d": 8, "Sn 5s": 4, "the rest": 23}, "states_at_the_fermi_level_per_eV_per_atom_of_its_element": {"Au 5d": 0.075, "Sn 5s": 0.037, "Sn 5p": 0.66}}, "structure": {"cell": {"a": 6.439}, "sites": [["Mg", "4a", 0, 0, 0], ["Au", "4c", 0.25, 0.25, 0.25], ["Sn", "4b", 0.5, 0.5, 0.5]], "relaxed_in": "r²SCAN", "starting_structure": "a measured one from the Crystallography Open Database"}, "ground_state": {"method": "r²SCAN", "program": "our DFT code", "energy_above_hull_meV_per_atom": 0, "magnetic_order": "none"}, "notes_on_the_results": {"notes": ["Within 1.5 eV of the Fermi level the density of states, per eV and atom and averaged over about 0.1 eV, is highest (0.46) at the lower end of that range. Within 1.5 eV of the Fermi level it is lowest (0.085) at +1.45 eV."]}, "run_times": {"this_property": ["Our DFT code, r²SCAN single point with density of states (3 atoms, 10×10×10 k-mesh, 18×18×18 k-mesh for the density of states): 20 s on 4 vCPUs (Intel Xeon)."]}}